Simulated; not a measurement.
{"formula": "V2Ru5Rh", "space_group": "I4/mmm", "property": "electric field gradients and quadrupole couplings", "method": {"name": "r²SCAN", "program": "dft", "known_error": "In our tests on 74 crystals, 83 quadrupole couplings of various elements lay typically 10% from the measured ones, and within 25% four times in five, though small ones can be far off."}, "notes": ["The gradients are for atoms at rest. Vzz is the tensor's principal value of largest size. A coupling is the size of eQVzz/h, for the isotope's tabulated quadrupole moment Q (Stone, IAEA, INDC(NDS)-0833, 2021). A site's number counts its element's sites in the structure's order."], "caution": "Some of these results are doubtful; see the notes after them.", "values": {"sites": {"V": {"Vzz_1e21_V_per_m2": 0.94, "asymmetry": 0.43, "Vzz_axis": "at right angles to c (towards a neighbouring Rh)", "isotope": "51V", "quadrupole_coupling_size_MHz": 1.18, "highest_NQR_line_MHz": 0.249}, "Ru1": {"Vzz_1e21_V_per_m2": -0.23, "asymmetry": 0.0, "isotope": "101Ru", "quadrupole_coupling_size_MHz": 2.6, "highest_NQR_line_MHz": 0.779}, "Ru2": {"Vzz_1e21_V_per_m2": -1.01, "asymmetry": 0.06, "isotope": "101Ru", "quadrupole_coupling_size_MHz": 11.3, "highest_NQR_line_MHz": 3.38}, "Rh": {"Vzz_1e21_V_per_m2": -1.88, "asymmetry": 0.0}}}, "structure": {"cell": {"a": 5.333, "c": 7.561}, "sites": [["V", "4c", 0, 0.5, 0], ["Ru", "2a", 0, 0, 0], ["Ru", "8f", 0.25, 0.25, 0.25], ["Rh", "2b", 0, 0, 0.5]], "relaxed_in": "r²SCAN", "starting_structure": "a calculated one from the Alexandria database"}, "ground_state": {"method": "r²SCAN", "program": "dft", "energy_above_hull_meV_per_atom": 85, "magnetic_order": "none"}, "notes_on_the_results": {"notes": ["By Löwdin's projections, V's d orbitals hold 3.81 electrons, and dxy + dx²−y² − (dxz + dyz)/2 − dz² is +0.05, with z along the axis of Vzz. These counts move charge from anions to cations, so they compare only between sites with like neighbours, and to about 0.03 electron. A positive imbalance makes Vzz more positive, but uneven p orbitals, which aren't counted, often outweigh it.", "At Ru1, Ru2 and Rh, a coarser mesh of k-points may change the gradient by up to a quarter, or by 0.04 × 10²¹ V/m² where it is small."]}, "run_times": {"this_property": ["r²SCAN single point with electric field gradients (8 atoms, 3,888 k-points): 22 s on 16 vCPUs (Intel Xeon).", "r²SCAN single point with electric field gradients (8 atoms, 12×12×12 k-mesh): 14 s on 4 vCPUs (AMD EPYC).", "r²SCAN single point (8 atoms, 800 k-points): 45 s on 4 vCPUs (Intel Xeon).", "Together these used 9.8 vCPU-minutes."]}}